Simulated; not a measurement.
{"formula": "CsScMo2O8", "space_group": "P-3m1", "property": "point defect", "of": {"defect": "Cs vacancy"}, "method": {"name": "r²SCAN supercell at one k-point, searched from several starting structures in PBEsol, corrected for its size, and set against HSE06's band edges", "program": "VASP 6.6.1, with our DFT code for the band edges and the permittivity, and pydefect 0.10.1 for the correction"}, "notes": ["Charges from +1 to −1 were calculated, in a supercell of 48 atoms whose images lie 10.0 Å apart. There, at one mean-value k-point, away from Γ, VASP relaxed six defect structures with PBEsol, and then, with r²SCAN, the best at each charge that the defect held. A relaxation stops, often at its first step in the second functional, once it is predicted to gain under 4 meV more in the first or 8 meV in the second, and that gain is counted. One that runs out of steps may have up to 50 meV left. The size correction (after Kumagai and Oba) uses a static permittivity of 5.5 to 8.4 by axis.", "The remaining notes are on the crystal's structure and ground state.", "In a wide-gap oxide of Ti, V, Nb, Ta, Mo or W, the gap in r²SCAN is typically 0 to 15% below the measured edge of absorption, by our tests."], "caution": "Some of these results are doubtful; see the notes after them.", "values": {"stable_charges": null, "transition_levels": null, "formation_energy_with_fermi_level_at_valence_band_top_eV": null, "formation_energy_with_fermi_level_in_mid_gap_eV": null}, "structure": {"cell": {"a": 5.837, "c": 8.083}, "sites": [["Cs", "1a", 0, 0, 0], ["Sc", "1b", 0, 0, 0.5], ["Mo", "2d", "1/3", "2/3", 0.2777], ["O", "2d", "1/3", "2/3", 0.0646], ["O", "6i", 0.1662, 0.8338, 0.3464]], "relaxed_in": "r²SCAN", "starting_structure": "a calculated one from the Materials Cloud three-dimensional crystals database, as copied in the data set Massive Atomic Diversity"}, "ground_state": {"method": "r²SCAN", "program": "our DFT code", "energy_above_hull_meV_per_atom": 0, "magnetic_order": "none"}, "notes_on_the_results": {"notes": ["The band edges are HSE06's, by our DFT code, 5.2 eV apart. Aligned by the mean electrostatic potential, HSE06's valence-band top lies 0.69 eV below r²SCAN's, and its conduction-band bottom 0.39 eV above r²SCAN's, whose gap is 4.13 eV with the supercell's settings. Unless it is said below, a deep level stays put while those edges move, so its depth changes by that edge's shift.", "The defect's levels aren't settled, since at a charge of +1 the whole cell rearranged. Started from the same rearrangement, the perfect supercell gains nothing that matters in PBEsol, so the rearrangement is the defect's own, and reaches too far for this cell.", "The study goes on without counting those runs of the defect, so none of the numbers below is settled. As the Fermi level rises through the gap, the defect's charge goes from 0 to −1. (0/−1) lies 1.35 eV above the valence-band top and 3.86 eV below the conduction-band bottom: its hole traps itself on a single O (one with 2 Cs and 1 Mo neighbours). That comes from the closed shell's own orbital, counted from the band edge, which avoids the self-interaction that spreads such a carrier. This level moves with that edge, so HSE06's shift is no part of its depth.", "At a charge of −1, its 12 nearest O (at first 3.27 to 3.41 Å away) move about 0.05 Å outwards. At a charge of 0 the defect has the trapped hole. 68% of its orbital is on one O, with 18% on another O nearby. The first O's bond to Mo, of 1.72 Å, lengthens by 0.13 Å, and its 2 bonds to Cs, of 3.36 Å, lengthen by 0.17 Å.", "Formation energy, not settled: 1.16 eV with the Fermi level in mid-gap (2.41 eV at the valence-band top and −1.45 eV at the conduction-band bottom), under the conditions of growth that favour the defect most, with a chemical potential, counted from the element at 0 K, of −3.77 eV for Cs, in equilibrium with O₂ gas at 1000 K and 1 bar, solid Sc₂Mo₃O₁₂ from the Materials Project and solid MoO₃ from the Materials Project. Under the conditions that favour it least, it costs 1.57 eV more. Where the energy is below zero, the defect would form until it had moved the Fermi level.", "At a charge of 0 the defect can capture an electron from the conduction-band bottom, which frees 3.86 eV. Its luminescence isn't settled, since its levels aren't, so these numbers are only for information. The atoms then move, by 3.7 amu^½ Å in mass-weighted distance, and give 1.07 eV to phonons, so the emission peaks at 2.79 eV. Of that relaxation, 0.39 eV is the correction for the cell's size, mostly for the ions' polarisation beyond it. The motion and its forces are only those within the cell. By the forces that set off that motion, the phonons' mean energy is 80 meV, and so the Huang–Rhys factor is 13. That makes the band 0.69 eV wide at half its height in the cold, and 0.72 eV at 300 K. The two states' parabolas cross 1.8 eV up, which is the classical barrier to capture without light. Any error in HSE06's gap passes into these energies.", "At a charge of +1 at least one starting structure didn't settle, or rearranged the whole cell, and is left out.", "These further numbers aren't settled. A state at a charge of +1 isn't counted, since the whole cell rearranged. If it is counted, then by r²SCAN's own states, at +1, 0 and −1, without the trapped one, (+1/−1) lies 1.15 eV above the valence-band top."], "on_the_method": {"known_error": "This sort of defect wasn't checked systematically, but donors' levels deeper than 0.1 eV were 0.4 eV from measured ones on average, and anion vacancies' 0.6 eV; formation energies were 0.5 eV off for Schottky and Frenkel pairs, nearly all in halides, and a like calculation of neutral oxygen vacancies was 0.8 eV off."}}, "run_times": {"this_property": ["Our DFT code, r²SCAN single point (12 atoms, 48 k-points): 6 s on 4 vCPUs (AMD EPYC).", "Our DFT code, HSE06 single point (12 atoms, 36 k-points): 18 s on 16 vCPUs (AMD EPYC).", "Our DFT code, r²SCAN single point with band energies (12 atoms, 100 k-points, bands at 4 k-points): 7 s on 4 vCPUs (AMD EPYC).", "Our DFT code, r²SCAN DFPT Γ-point phonons, permittivity and Born charges with their ground state (12 atoms, 48 k-points, further k-points of its own for the field's response): 25 s on 16 vCPUs (AMD EPYC).", "pydefect, finite-size charge corrections, 16 runs: 2 to 4 s each on 4 vCPUs, summing to 46 s.", "Its runs, timed or not, include those on the perfect crystal, and any on an element, but not those behind its hull of competing phases."]}}